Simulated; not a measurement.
{"formula": "Hf5ZrZn4", "space_group": "P4/mmm", "property": "plasma frequency and Fermi velocity", "method": {"name": "r²SCAN", "program": "The DFT code and BoltzTraP2 26.3.1", "known_error": "In our tests on 28 metals, its plasma frequencies missed the measured ones by 13% in the median and were mostly too high, most of all in the magnets Fe and FeSn, at 1.7 and 2.6 times the measured."}, "notes": ["BoltzTraP2 interpolated the bands from 1848 irreducible k-points. The sums over the Fermi surface are at 300 K, without spin–orbit coupling. The plasma frequency is Drude's, unscreened. All electrons are taken to have one mean free path λ, which isn't calculated. Correlations that make electrons heavier are left out."], "values": {"plasma_frequency_eV": 2.69, "rms_fermi_velocity_1e5_m_per_s": 3.29, "resistivity_times_mean_free_path_1e-16_ohm_m2": 25.2, "lowest_plasma_frequency_eV": 1.14, "highest_plasma_frequency_eV": 3.2, "resistivity_times_mean_free_path_along_best_axis_1e-16_ohm_m2": 18.6, "resistivity_times_mean_free_path_along_worst_axis_1e-16_ohm_m2": 88.4}, "structure": {"cell": {"a": 3.26, "c": 17.644}, "sites": [["Hf", "1a", 0, 0, 0], ["Hf", "2g", 0, 0, 0.1879], ["Hf", "2g", 0, 0, 0.379], ["Zr", "1d", 0.5, 0.5, 0.5], ["Zn", "2h", 0.5, 0.5, 0.0937], ["Zn", "2h", 0.5, 0.5, 0.2821]], "relaxed_in": "r²SCAN", "starting_structure": "a calculated one from the Alexandria database"}, "ground_state": {"method": "r²SCAN", "program": "dft", "energy_above_hull_meV_per_atom": 56, "magnetic_order": "none"}, "notes_on_the_results": {"notes": ["The plasma frequency is 3.20 eV in the ab plane and 1.14 along c, with a root mean square of 2.69. On their own k-mesh, these sums have 0.48 states per eV and atom at the Fermi level.", "The resistivity times λ is 18.6 × 10⁻¹⁶ Ω m² in the ab plane and 88.4 along c, with a harmonic mean of 25.2."]}, "run_times": {"this_property": ["r²SCAN single point with band energies (10 atoms, 288 k-points, bands at 56 k-points): 75 s on 4 vCPUs (Intel Xeon).", "r²SCAN single point with band energies, 8 runs (10 atoms, 288 k-points): from 15 s (bands at 128 k-points) to 83 s (bands at 1,848 k-points) on 16 vCPUs (Intel Xeon), summing to 5.5 min.", "BoltzTraP2, band interpolation and Boltzmann transport, 5 runs (10 atoms, 8 bands): from 4 s (56 irreducible k-points) to 30 s (1,848 irreducible k-points) on 4 vCPUs (AMD EPYC), summing to 50 s.", "Together these used 96 vCPU-minutes."]}}